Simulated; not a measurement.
{"formula": "CsTl2MoBr8", "space_group": "P2/m", "property": "refractive index and optical absorption", "method": {"name": "r²SCAN+U+rVV10 by independent particles, moved to HSE06's gap, without excitons, local fields, phonons or spin–orbit coupling", "program": "dft", "known_error": "Our tests don't cover a spectrum that fails its checks."}, "notes": ["The remaining notes are on the crystal's structure and ground state.", "r²SCAN+U+rVV10 can choose the wrong magnetic order, or give one to a crystal that really has none."], "caution": "Some of these results are doubtful; see the notes after them.", "structure": {"cell": {"a": 6.355, "b": 9.544, "c": 7.151, "beta": 112.5}, "sites": [["Cs", "1a", 0, 0, 0], ["Tl", "2k", 0, 0.2483, 0.5], ["Mo", "1b", 0, 0.5, 0], ["Br", "2m", 0.3018, 0, 0.6691], ["Br", "2n", 0.2409, 0.5, 0.7789], ["Br", "4o", 0.2618, 0.3104, 0.238]], "relaxed_in": "r²SCAN+U+rVV10 (U = 2.7 eV on Mo)", "starting_structure": "a calculated one from the Alexandria database"}, "values": {"refractive_index_at_589_nm": null, "onset_of_direct_absorption_at_1_per_μm_eV": null}, "ground_state": {"method": "r²SCAN+U+rVV10", "program": "dft", "energy_above_hull_meV_per_atom": 90, "magnetic_order": "antiferromagnetic", "kind_of_order_is_decided_in_this_method": false}, "notes_on_the_results": {"notes": ["The unshifted direct gap is under 0.15 eV. The dipoles grow as one over that gap, and a shift doesn't shrink them, so the absorption near the edge can be far too high. So none of the figures in these notes is given as a value.", "Optical spectrum by independent particles, in the DFT code with r²SCAN+U+rVV10, without excitons, local fields, phonons or spin–orbit coupling. Every transition is moved up by 0.45 eV, which makes the least direct gap 0.55 eV, as in HSE06. The band gap in HSE06 is 0.45 eV, and without phonons nothing is absorbed between the two.", "The transition across r²SCAN+U+rVV10's least direct gap is weak: its Kane energy 2|p|²/m is 0.32 eV, as a mean over polarisations. No transition at that point up to 3.0 eV higher has a mean Kane energy of 1 eV.", "Averaged over polarisations, absorption reaches 1 per μm (10⁴ cm⁻¹) at 0.55 eV, which is 0.10 eV above the band gap of 0.45 eV, and 10 per μm at 0.78 eV. At 589 nm (2.10 eV) it is 14 per μm.", "Some polarisation reaches 1 per μm at 0.55 eV, and at 0.75 eV all of them do, a spread of 0.20 eV. The first polarisation lies along b and the last at 34° from c, 90° apart.", "Up to 8 eV, the mean ε₂, smoothed by 0.1 eV, has 5 peaks, of which the lowest in energy and the most prominent are 9.5 at 0.8 eV, 3.6 at 2.3 eV, 1.7 at 3.8 eV and 4.9 at 6.7 eV.", "With the ions held, the mean permittivity is 8.98 in the static limit, for a long-wave index of 3.00 and a birefringence of 1.337. At 589 nm the mean refractive index is 2.32 (1.92 perpendicular to the ab plane, 2.50 along a and 2.56 along b), with a birefringence of 0.641. That photon's energy lies above the direct gap, so the index there is the real part of a complex one, and can change fast with the wavelength. The mean index doesn't rise from 656 nm to 486, where it is 2.19 and 1.79, so it has no Abbe number.", "Sunlight (AM1.5G) offers 66.8 mA/cm² above the band gap of 0.45 eV, of which a film 500 nm thick on a mirror, with no reflection at its front, absorbs 64.7 by direct transitions. With only the radiative loss of a perfect absorber with that gap, the film's efficiency would be 12.0%.", "The shift exceeds the gap that it corrects, so the strength of the absorption near the edge is uncertain. In a magnet one shift for all transitions is crude, and those within an ion's own shell, which colour many such crystals, are missing. With Tl, spin–orbit coupling could lower the edge by anything from almost nothing to about 1.2 eV, and no value from this spectrum is corrected for that. If p, d or f levels of Tl form a band edge, spin–orbit coupling mixes them, which can brighten a weak or forbidden transition, though not one that parity forbids, and can shrink the spread between polarisations.", "The remaining notes are on the crystal's structure and ground state.", "The gap in r²SCAN+U+rVV10 may be too narrow, but a U on Mo or W can also open a gap in a crystal that is really a metal."]}, "run_times": {"this_property": ["HSE06 single point with band energies, 3 runs (24 atoms, 10 k-points, spin-polarised): from 84 s (bands at 5 k-points) to 87 s (bands at 11 k-points) on 32 vCPUs (Intel Xeon), summing to 4.3 min.", "PBEsol+U single point, 6 runs (24 atoms, 6 k-points, spin-polarised): 21 to 38 s each on 4 vCPUs (Intel Xeon), summing to 3.2 min.", "PBEsol+U search for the lowest filling of the orbitals (24 atoms, 6 k-points, spin-polarised, light settings): 72 s on 4 vCPUs (Intel Xeon).", "r²SCAN+U+rVV10 single point with independent-particle optics (24 atoms, 112 k-points, 252 bands, k·p interpolation between the k-points, spin-polarised): 5.7 min on 16 vCPUs (Intel Xeon).", "r²SCAN+U+rVV10 single point with independent-particle optics (24 atoms, 112 k-points, 1 k-point for the optics, 42 empty bands, spin-polarised): 2.1 min on 16 vCPUs (Intel Xeon).", "Together these used 4.7 vCPU-hours."]}}